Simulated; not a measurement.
{"fragment": "Ru", "formula": "Ru", "covered_by": "O*, 15 in the cell, or 14.0 a nm²", "face": "RuAl(100)", "about": "Part of a network of reactions for the thermal atomic layer deposition of RuAl on itself. The slab was cut from the crystal at rev-vdW-DF2's lattice (a = 2.993 Å), and is 8.8 Å thick, with its lowest 57% of atoms held and Al outermost. In rev-vdW-DF2 it had the lowest surface energy of 8 endings of 5 low-index faces that aren't polar, each in its smallest cell, at chemical potentials midway between those of the film's equilibria with its two neighbouring solids. In rev-vdW-DF2's tests of this slab with Cl, CO and an adatom, a finer k-mesh than the energies' moved an energy of adsorption by up to 0.02 eV (0.9%), a wider cell (where the site was the same) by 0.02 eV (0.9%), and more held layers by 0.02 eV (1.2%), where the percentages are of those energies' mean size.", "method": "Plane-wave PAW DFT in our DFT code. rev-vdW-DF2 made the structures and vibrations, from starts that learned potentials proposed, and r²SCAN+rVV10, optB88-vdW and RPBE are single points on those structures. optB88-vdW is close kin to rev-vdW-DF2, so their agreement shows little. RPBE has no dispersion, so it binds large fragments too weakly, to the slab and to each other. A star marks what is adsorbed. Energies are electronic, with no zero-point energy unless they say so. PET-MAD ran with D3 dispersion. The slab is Al48Ru36, with its lowest 48 atoms held, in a cell of 1.07 nm² by 25 Å, with a dipole correction. Its k-mesh is 2×2 shifted for structures and 3×3 for energies, which are extrapolated from a Gaussian smearing of 0.2 eV. Each energy had a search for lower electronic states. rev-vdW-DF2's also tested for a magnet, and the other methods have spin only where it found one. In a bond or a structure the slab's atoms are marked (s) and the layer's (l), and z is from the slab's highest atom under the layer alone. Atoms count as bonded within 1.22 times the sum of their covalent radii plus 0.1 Å, and hollows of different stacking aren't told apart. Wavenumbers are with the slab held still, so by the reduced mass the stretch of a bond to one of its atoms is too low, by up to about half where that atom is much the lighter. The layer is held still too, so the stretch of a heavy atom's bond to one of its light atoms can be several times too low. The layer's copies are spectators, and whatever the equation names is added to them. Every structure has that same count, which stay whole on the slab but are arranged anew, and its energy is taken against the layer alone, as its own search arranged it, which needn't be the lowest way. What is added can squeeze the spectators into the rest of a small cell, which can cost more than on a wide face at this coverage. Only a metal atom that is added, bare or in a complex, may bond to spectators, and not if one of its ligands is their like. Any other bond to one counts as another species, and so as another step. Whether such a layer would form, or last at a process's temperature, isn't tested here.", "the_layer_alone_in_rev-vdW-DF2": {"copies_by_their_bonds": {"O to 3 Al and 1 Ru": 6, "O to 3 Al": 5, "O to 2 Al and 1 Ru": 2, "O to 2 Al": 2}, "it_rebuilds_the_face": "It moves atoms of the slab by up to about 1.7 Å."}, "known_errors": ["Against 9 binding energies of H, O and small molecules on Ru, Rh and Ir, derived from measurements, the mean absolute error was 0.33 eV (29% of the mean size) in rev-vdW-DF2, 0.49 (43%) in r²SCAN+rVV10, 0.33 (29%) in optB88-vdW and 0.29 (25%) in RPBE. In rev-vdW-DF2, all of them were too strong. RPBE's error is mostly that of NH₃ and two alkanes, which it binds too weakly or not at all. In rev-vdW-DF2, 7 differences between them of over 0.2 eV (0.61 on average) were 25% off, and 100% had the right sign. So rev-vdW-DF2 missed our pass mark (0.2 eV and 25%, with differences under 50% off and 85% right in sign). Trends between faces are barely tested. No measured case had a halogen, a precursor or a large ligand, or was on Mo or a compound.", "That check is of clean faces. Among spectators only two values were checked, water's binding among O on Ru and CO's barrier to burning among O on Rh (with 0.44 of a layer, against the measured 0.5), and the mean absolute error was 0.18 eV (20% of the mean size) in rev-vdW-DF2, 0.33 (37%) in r²SCAN+rVV10, 0.18 (21%) in optB88-vdW and 0.27 (30%) in RPBE. These are too few for a pass.", "A lower arrangement may exist. A fragment that is no step's reactant has seldom had such a start.", "Of 161 random states and tops on covered faces, a search twice as long from another seed found one lower by over 0.1 eV for 29 (18%), by 1.12 eV at most, and only a higher one for 25. It found one for 1 of the 2 that had none.", "In 14 random cases with no spin in the narrower cells, VASP's r²SCAN+rVV10 gave the saddles' heights over their two ends within 0.008 eV of this program's on average (1.0% of their mean size), and 0.04 eV at worst."], "search": "The learned potential PET-MAD relaxed 68 starts, and then 32 changes to the lowest. Some were set aside, as two spectators came within bonding distance (16 starts); one of the slab's atoms left its site (8 starts). Another learned potential relaxed the lowest again. DFT relaxed 4 of the proposed structures.", "reaction": "Ru(solid) → Ru*", "its_energy_eV": {"covered": {"rev-vdW-DF2": 0.93, "r²SCAN+rVV10": 1.01, "optB88-vdW": 0.85, "RPBE": 0.88, "range": "0.16 eV, 17% of their mean size (0.16 eV without RPBE)", "signs": "agree"}, "clean": {"rev-vdW-DF2": 1.54, "r²SCAN+rVV10": 1.83, "optB88-vdW": 1.37, "RPBE": 1.11}}, "rise_from_the_clean_face_eV": {"rev-vdW-DF2": -0.6, "r²SCAN+rVV10": -0.82, "optB88-vdW": -0.52, "RPBE": -0.23, "range": "0.59 eV, 109% of their mean size (0.30 eV without RPBE)", "signs": "agree"}, "in_rev-vdW-DF2": {"bonded": "Ru to 5 Al and 4 Ru; Ru to a spectator's O (×2)", "bonded_on_the_clean_face": "Ru to 4 Al and 1 Ru", "bonds_to_the_slab_Å": {"Ru1–Ru(s)": [2.39, 2.44, 2.81, 2.95], "Ru1–Al(s)": [2.42, 2.8, 2.94, 2.96, 3.1]}, "bader_charge_e": 0.01, "work_function_eV": {"the_layer_alone": 4.82, "with_it": 4.95}, "wavenumbers_cm-1": "143 195 205", "to_the_nearest_spectators_Å": ["Ru1–O(l) 2.14", "Ru1–O(l) 2.23", "Ru1–O(l) 2.50"], "structure_Å": "Ru1 0.00 0.00 -1.15; Al(s) 0.33 0.69 -3.98; Ru(s) -1.97 0.36 -2.54; Ru(s) 1.13 -1.59 -2.54; Ru(s) -0.02 2.66 -2.42; Ru(s) 2.29 1.03 -2.41; Al(s) 0.99 1.77 0.18; Al(s) 2.96 -0.22 -0.27; Al(s) -2.60 -1.06 -0.19; Al(s) 0.26 -2.61 -0.19; O(l) -0.89 -1.38 0.23; O(l) -1.95 0.76 -0.36; O(l) 1.58 0.22 0.77"}, "doubts": ["Some of these results are doubtful; see the notes after them."], "notes_on_the_results": {"doubts": ["Ru*, with the layer, moves an atom of the slab by about 1.86 Å, so it doesn't simply lie on the face as that was cut.", "Ru* has an atom of Ru sunk below the slab's outer ones. Sites under a face weren't sought, so another face's or fragment's may have been missed.", "In rev-vdW-DF2 2 of 4 starts of Ru* didn't stay as they were. The lowest of those moved an atom of the surface by 2.4 Å, 0.08 eV above the given state."]}, "run_times": ["a search for a fragment's layers with the learned potential PET-MAD (109 atoms): 3,048 s on 16 vCPUs (AMD EPYC).", "anneals by molecular dynamics, and relaxations with a learned potential, and not DFT (99 atoms): 105 s on one shared H100.", "relaxations with a learned potential, and not DFT, 2 runs (99 to 100 atoms): 1 s each on one shared H100.", "rev-vdW-DF2 relaxation of a slab in our DFT code, 9 runs (99 to 100 atoms): 47 to 281 s each on 16 vCPUs (AMD EPYC, Intel Xeon).", "rev-vdW-DF2 single point on a slab in our DFT code, with a search for lower electronic states, 3 runs (99 to 100 atoms): 19 to 725 s each on 16 vCPUs (AMD EPYC, Intel Xeon).", "a search for a fragment's poses with the learned potential PET-MAD (85 atoms): 75 s on 16 vCPUs (AMD EPYC).", "a search for a fragment's poses among spectators with the learned potential PET-MAD (100 atoms): 825 s on 16 vCPUs (AMD EPYC).", "r²SCAN+rVV10 single point on a slab in our DFT code, with a search for lower electronic states, 2 runs (99 to 100 atoms): 102 to 127 s each on 16 vCPUs (AMD EPYC).", "optB88-vdW single point on a slab in our DFT code, with a search for lower electronic states, 2 runs (99 to 100 atoms): 38 to 129 s each on 16 vCPUs (AMD EPYC, Intel Xeon).", "RPBE single point on a slab in our DFT code, with a search for lower electronic states, 2 runs (99 to 100 atoms): 28 to 92 s each on 16 vCPUs (AMD EPYC, Intel Xeon).", "rev-vdW-DF2 force constants of an adsorbate by finite differences in our DFT code (100 atoms): 83 s on 16 vCPUs (AMD EPYC)."]}